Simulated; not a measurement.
{"step": "Al(N(CH3)2)(Cp)* → Al(N(CH3)2)* + (Cp)*", "abbreviations": {"Cp": "cyclopentadienyl, C5H5"}, "face": "Al₃Ta(110)", "about": "Part of a network of reactions for the thermal atomic layer deposition of Al3Ta on itself. The slab was cut from the crystal at rev-vdW-DF2's lattice (a = 3.846, c = 8.550 Å), and is 8.1 Å thick, with its lowest 57% of atoms held and Al outermost. In rev-vdW-DF2 it had the lowest surface energy of 23 endings of 9 low-index faces that aren't polar, each in its smallest cell, at chemical potentials midway between those of the film's equilibria with its two neighbouring solids. In rev-vdW-DF2's tests of this slab with Cl, CO and an adatom, a finer k-mesh than the energies' moved an energy of adsorption by up to 0.01 eV (0.7%), a wider cell (where the site was the same) by 0.01 eV (0.6%), and more held layers by 0.04 eV (2.3%), where the percentages are of those energies' mean size.", "method": "Plane-wave PAW DFT in our DFT code. rev-vdW-DF2 made the structures and vibrations, from starts that learned potentials proposed, and r²SCAN+rVV10, optB88-vdW and RPBE are single points on those structures. optB88-vdW is close kin to rev-vdW-DF2, so their agreement shows little, and RPBE has no dispersion, so it binds large fragments too weakly. A star marks what is adsorbed. Each fragment is alone in its cell on a clean face, where a film that grows is crowded and rough. Energies are electronic, with no zero-point energy unless they say so. The slab is Al66Ta18, with its lowest 48 atoms held, in a cell of 1.40 nm² by 25 Å, with a dipole correction. Its k-mesh is 2×2 shifted for structures and 3×3 for energies, which are extrapolated from a Gaussian smearing of 0.2 eV. Each energy had a search for lower electronic states. rev-vdW-DF2's also tested for a magnet, and the other methods have spin only where it found one. Wavenumbers are with the slab held still, so by the reduced mass the stretch of a bond to one of its atoms is too low, by up to about half where that atom is much the lighter. Reactants and products are each at their lowest found, and apart, from runs that aren't among those timed here. Atoms count as bonded within 1.22 times the sum of their covalent radii plus 0.1 Å, and hollows of different stacking aren't told apart.", "search": "The learned potential PET-MAD began 32 scans, and refined the lowest, which it also tried at 24 other places. Another learned potential climbed from 32 copies of the lowest tops. DFT tried 3 of the lowest paths, and a lower one may exist. Moves between sites and conformers are taken to be faster than the step. One calculator jumped between all these structures, which is the likely cause of any warning on its trajectory's energy.", "known_errors": ["Against 15 barriers of small molecules on Ru, Rh, Ir and NiAl, derived from measurements (three are those of functionals that match molecular beams, one of them RPBE), the mean absolute error was 0.41 eV (46% of the mean size) in rev-vdW-DF2, 0.50 (55%) in r²SCAN+rVV10, 0.35 (39%) in optB88-vdW and 0.16 (18%) in RPBE. On average rev-vdW-DF2 put the 7 from the gas 0.56 eV (77%) too low, the 5 splittings on the surface 0.29 eV (31%) too low and the 3 recombinations 0.28 eV (22%) too high. In rev-vdW-DF2, 29 differences between them of over 0.2 eV (0.87 on average) were 58% off, and 86% had the right sign. So rev-vdW-DF2 missed our pass mark (0.2 eV and 25%, with differences under 50% off and 85% right in sign). RPBE met it. Trends between faces are barely tested. No measured case had a halogen, a precursor or a large ligand, or was on Mo or a silicide.", "In all 26 whole reactions that were checked against tabulated enthalpies (of metal halides, carbonyls and RuO₄), all four methods put the way from the gaseous precursor to the film too far uphill, by a mean 1.6 to 1.9 eV a molecule (47% to 57% of the mean size). Their spread doesn't show this error, and how it's shared among the steps is unknown.", "A random 162 steps were searched again on PET-MAD alone, about three times as hard and from another seed. In rev-vdW-DF2 its top was over 0.1 eV lower (about 14% of a typical barrier) in 24, and that much higher in 11. Only 10 of the lower ones were converged saddles that lead to the products, and those were at most 0.5 eV lower.", "As a test of the program alone, VASP made r²SCAN+rVV10 single points on the same structures for 1099 steps of smaller fragments without spin. Its barriers differed from our DFT code's by a mean 0.004 eV (0.6% of their mean size), and by at most 0.03."], "outcome": "The top is a saddle that was converged on DFT's forces, with a negative curvature along its mode. DFT relaxations from its two sides gave the structures before and after it. Those could stop at 0.05 eV/Å, so either may be a shelf and no true minimum.", "top_above_the_reactants_eV": {"r²SCAN+rVV10": 1.49, "optB88-vdW": 1.26, "RPBE": 1.31}, "reaction_energy_eV": {"rev-vdW-DF2": 0.64, "r²SCAN+rVV10": 0.8, "optB88-vdW": 0.63, "RPBE": 0.51, "range": "0.29 eV, 45% of their mean size (0.17 eV without RPBE)", "signs": "agree"}, "rates": {"about": "By transition-state theory, at kT/h over the highest in free energy of the top and the two sides, with no tunnelling, diffusion or count of equivalent paths. Where two fragments meet, a constant is per site, and is to be multiplied by both coverages. The adsorbate's atoms vibrate harmonically on a rigid slab, with imaginary modes and those under 50 cm⁻¹ raised to that, which understates the entropy of what is loosely bound.", "°C": [200, 300, 400], "forward": {"rev-vdW-DF2_zero_point_change_to_the_top_eV": -0.04, "rev-vdW-DF2_prefactor_over_the_top_at_300_°C_per_s": "3.3e+12", "log10_rate_constant_per_s": {"rev-vdW-DF2": [-0.7, 1.6, 3.3], "r²SCAN+rVV10": [-2.9, -0.2, 1.7], "optB88-vdW": [-0.5, 1.8, 3.4], "RPBE": [-1.0, 1.4, 3.0], "range": [2.4, 2.0, 1.7], "range_without_RPBE": [2.4, 2.0, 1.7]}}, "backward": {"rev-vdW-DF2_zero_point_change_to_the_top_eV": -0.02, "rev-vdW-DF2_prefactor_over_the_top_at_300_°C_per_s": "2.3e+12", "log10_rate_constant_per_s": {"rev-vdW-DF2": [5.8, 7.0, 7.8], "r²SCAN+rVV10": [5.2, 6.5, 7.4], "optB88-vdW": [5.8, 7.0, 7.8], "RPBE": [4.1, 5.5, 6.6], "range": [1.7, 1.5, 1.2], "range_without_RPBE": [0.6, 0.5, 0.4]}}}, "in_rev-vdW-DF2": {"apart": {"Al(N(CH3)2)(Cp)*": "Al to 4 Al and 1 Ta; N to 1 Al", "Al(N(CH3)2)*": "Al to 4 Al and 1 Ta; N to 1 Al", "(Cp)*": "C to 1 Al (×2)"}, "along_the_path": {"before": {"parting_Al1–C15_Å": 2.13, "bonded": "Al to 4 Al and 1 Ta; N to 1 Al"}, "top": {"eV_against_the_top_on_the_structures_mesh": 0.0, "parting_Al1–C15_Å": 2.92, "bonded": "Al to 3 Al and 1 Ta; N to 1 Al; C to 1 Al"}, "after": {"eV_against_the_top_on_the_structures_mesh": -0.04, "parting_Al1–C15_Å": 3.25, "bonded": "Al to 2 Al and 1 Ta; N to 1 Al; C to 1 Al (×2)"}}, "at_the_top": {"bonds_to_the_slab_Å": {"Al1–Al(s)": [2.55, 2.63, 3.09], "Al1–Ta(s)": [2.62], "N6–Al(s)": [2.1], "C17–Al(s)": [2.27]}, "own_bonds_Å": {"Al1–N6": 1.96, "C2–N6": 1.47, "N6–C7": 1.48, "C11–C13": 1.42, "C13–C15": 1.4, "C15–C17": 1.46, "C11–C19": 1.39, "C17–C19": 1.44}, "bader_charge_e": "not given, as its basins were doubtful", "work_function_eV": {"clean": 4.01, "with_it": 3.7}, "d_band_centre_of_the_bonded_atoms_when_clean_eV": 0.47, "largest_move_of_a_slab_atom_Å": 0.22, "wavenumbers_cm-1": "74i 55 81 89 107 113 137 168 184 187 200 230 263 284 294 338 390 505 568 579 663 710 725 805 813 834 872 890 962 1002 1016 1047 1063 1069 1098 1106 1129 1204 1234 1305 1358 1379 1398 1404 1415 1436 1436 1452 1455 2877 2897 2925 2952 2972 2999 3033 3066 3101 3124 3130"}}, "run_times": ["a search for a fragment's poses with the learned potential PET-MAD (104 atoms): 1,963 s on 16 vCPUs (Intel Xeon).", "a search for a step's saddles with the learned potential PET-MAD (104 atoms): 2,565 s on 16 vCPUs (Intel Xeon).", "rev-vdW-DF2 search for a saddle and its ends in our DFT code, with the learned potential PET-MAD choosing the steps, 2 runs (104 atoms): 141 to 2,669 s each on 16 vCPUs (AMD EPYC, Intel Xeon).", "rev-vdW-DF2 relaxation of a slab in our DFT code (84 atoms): 35 s on 16 vCPUs (AMD EPYC).", "rev-vdW-DF2 single point on a slab in our DFT code, with a search for lower electronic states, 3 runs (84 to 104 atoms): 18 to 761 s each on 16 vCPUs (AMD EPYC, Intel Xeon).", "r²SCAN+rVV10 single point on a slab in our DFT code, with a search for lower electronic states, 2 runs (84 to 104 atoms): 126 to 127 s each on 16 vCPUs (AMD EPYC).", "optB88-vdW single point on a slab in our DFT code, with a search for lower electronic states, 2 runs (84 to 104 atoms): 29 to 76 s each on 16 vCPUs (AMD EPYC, Intel Xeon).", "RPBE single point on a slab in our DFT code, with a search for lower electronic states, 2 runs (84 to 104 atoms): 28 to 68 s each on 16 vCPUs (AMD EPYC, Intel Xeon).", "searches for saddles and their ends with a learned potential, and not DFT (104 atoms): 42 s on one shared H100.", "rev-vdW-DF2 force constants of an adsorbate by finite differences in our DFT code, 4 runs (104 atoms): 435 to 1,532 s each on 16 vCPUs (AMD EPYC, Intel Xeon)."]}